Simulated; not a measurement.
{"formula": "Ba2Pt4In3Sn", "space_group": "P-4m2", "property": "optical response and colour of a metal", "method": {"name": "r²SCAN", "program": "dft", "known_error": "In our tests on 21 metals, its reflectance near 633 nm missed the measured one by 4 percentage points in the median, but by 19 to 28 in copper, TiN and AuAl₂, and in an earlier test by 38 in VN."}, "notes": ["The spectrum is that of independent particles, without local fields or spin–orbit coupling. The free electrons' damping isn't calculated, but taken as 0.1 eV. The transitions between bands are smeared by 0.1 eV, and their lifetimes, which would smooth peaks and dips, are left out.", "A reflectance is a flat surface's at normal incidence, and the colour is that of its mirror reflection in daylight. They and ε are means over polarisations. The film is free-standing and has that mean ε, and the sunlight is AM1.5G. The sphere is far smaller than the wavelength, and a value for a range is a mean over photon energy.", "The lowest plasmon is taken as the first energy at which ε₁ rises through zero with an ε₂ under 2, or under 5 if that zero is sharp. The strongest peak of energy loss can lie far higher. Over 8 eV ε₁ often grazes zero, so the plasmon can be many eV wide, and another zero could have counted. Its energy hasn't been tested against measurement."], "structure": {"cell": {"a": 4.829, "c": 10.506}, "sites": [["Ba", "2g", 0, 0.5, 0.2368], ["Pt", "1a", 0, 0, 0], ["Pt", "1b", 0.5, 0.5, 0], ["Pt", "2g", 0, 0.5, 0.6216], ["In", "1c", 0.5, 0.5, 0.5], ["In", "2g", 0, 0.5, 0.88], ["Sn", "1d", 0, 0, 0.5]], "relaxed_in": "r²SCAN", "starting_structure": "a calculated one from the Alexandria database"}, "values": {"unscreened_plasma_energy_of_free_electrons_eV": 4.0, "least_unscreened_plasma_energy_over_polarisations_eV": 2.47, "polarisation_of_plasmon_and_onset": "across c", "lowest_plasmon_eV": 10.78, "interband_onset_eV": null, "reflectance_percent": {"450 nm": 42, "550 nm": 64, "633 nm": 65, "650 nm": 65}, "permittivity_at_633_nm": {"ε1": -9.8, "ε2": 15}, "interband_ε2": {"0.5 eV": 73, "0.75 eV": 36, "1 eV": 39, "1.25 eV": 31, "1.5 eV": 23, "2 eV": 14, "3 eV": 7.3, "5 eV": 5.7}, "plasmonic_quality_−ε1/ε2_at_633_nm": 0.65, "colour_CIELAB": {"L*": 83, "a*": -4, "b*": 18, "C*": 18}, "sunlight_absorbed_by_an_opaque_piece_percent": 37, "daylight_through_a_10_nm_film_percent": 37, "width_of_hyperbolic_range_eV": 0.0, "absorption_of_a_small_sphere_in_water_um2_per_um3": {"400 to 700 nm": 28, "700 to 1350 nm": 5.0}, "mean_interband_ε2_from_800_to_2500_nm": 37}, "ground_state": {"method": "r²SCAN", "program": "dft", "energy_above_hull_meV_per_atom": 9, "magnetic_order": "none"}, "notes_on_the_results": {"notes": ["The free electrons' plasma energy is 4.00 eV (4.6 across c and 2.5 along c). The plasmon is given for light polarised across c, where the crystal conducts best. That polarisation's ε₁ first rises through zero at 4.45 eV, but with an ε₂ of 5.0 that is too damped to count as a plasmon. The lowest zero that is sharp, or has little loss, is the plasmon at 10.78 eV.", "For light polarised across c, the ε₂ of the transitions between bands is already over 1 at 0.3 eV, the lowest energy that is looked at, so no onset is given. A clear window, in which it stays under 1 just above the plasmon, is looked for only where the plasmon lies under 5 eV.", "At 633 nm, depending on the polarisation, it reflects 66% across c and 63% along c, a contrast of 3 points.", "Between 0.5 and 5 eV, a small sphere of it in water absorbs with its most prominent peak at 2.60 eV, where its cross-section for each volume is 41 μm² per μm³ and ε is −1.1 + 5.5i for the polarisation that absorbs most. By 5 eV that cross-section has risen further, to 62. The sphere's plasmon needs ε₁ near −3.5 and a small ε₂.", "From 2.69 eV to 4.44 eV, ε₁ is negative for one polarisation and positive for another, and that is the widest of several such stretches. But to count as hyperbolic it has to be larger in size than ε₂ in both, and no such range is 0.05 eV wide. Within that stretch it comes nearest at 3.77 eV, where ε is −1.6 + 5.6i across c and 1.6 + 5.7i along c."]}, "run_times": {"this_property": ["r²SCAN single point with independent-particle optics (10 atoms, 256 k-points, 128-point k-mesh for the optics, 175 bands, k·p interpolation between the k-points): 2.2 min on 4 vCPUs (AMD EPYC)."]}}